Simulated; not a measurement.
{"formula": "CeO2", "space_group": "Fm-3m", "property": "the thermal expansion, the Grüneisen parameter, and the volume and bulk modulus when warm", "method": {"name": "quasi-harmonic phonons, starting from the crystal as relaxed in r²SCAN", "program": "The DFT code; the learned potential PET-OMat", "settings": {"functional": "r2SCAN", "axes": false}, "run_in": "r²SCAN", "by_quantity": ["bulk modulus: r²SCAN, Reuss's bound at 300 K", "Grüneisen parameter, linear thermal expansion: r²SCAN, quasi-harmonic to first order, at 300 K", "heat capacity: r²SCAN, quasi-harmonic to first order, at constant pressure, with the electrons' part, if any, at 300 K", "mean linear thermal expansion: r²SCAN, quasi-harmonic to first order"], "in_general": "Phonons at a few wavevectors are calculated with the crystal pulled and pushed, after relaxing it in the chosen functional. Grüneisen's relation gives the expansion, at the volume of 0 K. Further anharmonicity and magnetic disorder are left out. For 50 simple crystals at 300 K, PBEsol and r²SCAN were typically 5–10% off measurement, and one time in ten a quarter off (Adachi, 2009; Corruccini and Gniewek, 1961; others). The DFT code gives the forces and stresses. Our own scripts take the compliance and the phonons by finite differences, and sum over the modes. Learned potentials, on structures that they relaxed, usually guide the choice of wavevectors and swelling.", "caveats": ["Learned potentials only chose its wavevectors and screened its stability.", "Here the full approximation takes each frequency as a straight line in the strain. In our test on seven cubic crystals, a fifth to a third of its rise over the first-order value came from that simplification.", "This first-order formula was chosen here over the full quasi-harmonic one because it matched measured expansions better, and this crystal may have been among those compared."]}, "notes": ["Thermal expansion, quasi-harmonic to first order, in the DFT code with r²SCAN. The phonons are frozen waves at 5 special wavevectors, in supercells of up to 12 atoms, with the crystal pulled and pushed by up to 0.8%. The wavevectors were chosen by the learned potential PET-OMat, which gives 12.1 × 10⁻⁶/K for the mean coefficient, on a structure that the potential relaxed and DFT didn't. In our tests such a set typically missed a denser one's mean coefficient by 1%, and one time in ten by 4%."], "values": {"mean_linear_thermal_expansion_at_300_K_by_r²SCAN_in_10⁻⁶/K": 10.7, "mean_linear_thermal_expansion_from_300_to_1000_K_by_r²SCAN_in_10⁻⁶/K": 11.8, "mean_Grüneisen_parameter_at_300_K_by_r²SCAN": 2.34, "thermal_pressure_coefficient_at_300_K_by_r²SCAN_in_MPa/K": 5.98, "Reuss_bulk_modulus_at_300_K_by_r²SCAN_in_GPa": "182.9 (and 191.8 at 0 K without vibrations)", "heat_capacity_at_constant_pressure_at_300_K_by_r²SCAN_in_J/(K·mol_of_atoms)": 21.2, "volume_at_300_K_with_vibrations_by_r²SCAN_in_Å³_per_atom": "13.57 (and 13.40 without them)", "mean_linear_thermal_expansion_at_300_K_in_the_full_quasi-harmonic_approximation_by_r²SCAN_in_10⁻⁶/K": 11.4, "share_of_the_positive_part_of_the_expansion_at_300_K_that_modes_with_a_negative_Grüneisen_parameter_cancel_by_r²SCAN_in_%": 0}, "structure": {"cell": {"a": 5.438}, "sites": [["Ce", "4a", 0, 0, 0], ["O", "8c", 0.25, 0.25, 0.25]], "relaxed_in": "r²SCAN", "starting_structure": "a measured one from the Crystallography Open Database"}, "notes_on_the_results": {"notes": ["At 300 K the mean linear coefficient is 10.7 × 10⁻⁶/K. The mean coefficient is 5.3 at 100 K, 9.2 at 200 K, 11.3 at 400 K, 11.6 at 500 K, 11.9 at 700 K, 12.1 at 1000 K and 12.2 at 1300 K, and averages 11.8 from 300 to 1000 K. The modes and the stiffness are kept as at 0 K, so a real crystal's coefficient usually rises further when hot.", "At 300 K the coefficient is the mean Grüneisen parameter, 2.34, times the heat capacity, 2.55 J/(K cm³), over three times the bulk modulus, 187.0 GPa by Reuss's bound, all at the volume that zero-point motion gives at 0 K. The first two multiply to the thermal pressure coefficient, by which the pressure rises at fixed volume: 5.98 MPa/K. The full quasi-harmonic approximation, which lets the crystal soften as it swells, gives 11.4 × 10⁻⁶/K, and in insulators tends to overshoot. Here the full approximation takes each frequency as a straight line in the strain. In our test on seven cubic crystals, a fifth to a third of its rise over the first-order value came from that simplification.", "The lowest third of the modes, at 142 cm⁻¹ on average and with 85% of their kinetic energy on Ce, have a Grüneisen parameter of 2.68, and add 4.7 × 10⁻⁶/K to the mean coefficient. For the middle third (276 cm⁻¹, 87% on O) those are 2.69 and 4.2, and for the highest (463 cm⁻¹, 98% on O) 1.40 and 1.7. In our test, a finer set of wavevectors typically moved such a parameter by under 0.1, but by up to 0.4, and a frequency by up to 6%. No mode at these wavevectors has a negative Grüneisen parameter.", "Zero-point motion changes the static crystal's volume by +0.68%, and warming to 300 K by a further +0.59%, which makes 13.57 Å³ per atom. That takes the bulk modulus from the static crystal's 191.8 GPa to 182.9. The heat capacity at 300 K is 20.7 J/(K·mol of atoms) at constant volume, and 21.2 at constant pressure.", "The calculated modes' frequencies follow, in cm⁻¹ at the volume of 0 K, with each one's Grüneisen parameter under an even pressure in brackets. At q = (1/4, 1/4, 1/4), which stands for 12.5% of the zone: 2 × 86 (1.31), 145 (2.58), 2 × 283 (2.72), 2 × 410 (1.58), 412 (1.45), 527 (1.37). At q = (1/2, 0, 0), which stands for 12.5% of the zone: 2 × 81 (3.06), 190 (1.30), 2 × 240 (3.45), 327 (2.07), 2 × 436 (1.45), 556 (1.30). At q = (3/4, 1/4, 1/4), which stands for 37.5% of the zone: 118 (2.72), 148 (2.71), 199 (2.97), 232 (3.28), 264 (2.87), 287 (1.92), 416 (1.50), 439 (1.32), 553 (1.27). At q = (1/2, 1/2, 0), which stands for 25.0% of the zone: 114 (2.20), 137 (2.78), 186 (2.39), 215 (4.06), 341 (1.73), 344 (1.96), 356 (1.88), 448 (1.26), 537 (1.32). At W, which stands for 12.5% of the zone: 128 (3.29), 180 (5.19), 188 (4.56), 2 × 192 (2.37), 2 × 357 (1.64), 465 (1.27), 560 (1.25). Here q is in the reciprocal axes of the conventional cell.", "In DFT the crystal is stable at the wavevectors that were calculated, near the volume that zero-point motion gives it, and hasn't been tested elsewhere. It is stable throughout the zone in the learned potential PET-OMat, on a structure that the potential relaxed and DFT didn't. Left out are defects, melting and other changes of phase, and any anharmonicity beyond the modes' shift with strain."], "on_the_method": {"caveats": ["The wavevectors were chosen by the learned potential PET-OMat, which gives 12.1 × 10⁻⁶/K for the mean coefficient, on a structure that the potential relaxed and DFT didn't. In our tests such a set typically missed a denser one's mean coefficient by 1%, and one time in ten by 4%.", "For the middle third (276 cm⁻¹, 87% on O) those are 2.69 and 4.2, and for the highest (463 cm⁻¹, 98% on O) 1.40 and 1.7. In our test, a finer set of wavevectors typically moved such a parameter by under 0.1, but by up to 0.4, and a frequency by up to 6%."]}}, "run_times": {"this_calculation": ["The learned potential PET-OMat, relaxation, and quasi-harmonic phonons in supercells (3-atom unit cell): 28 s on 4 vCPUs (AMD EPYC).", "r²SCAN single point, 22 runs: from 2 s (3 atoms, 8×8×8 k-mesh) to 2.0 min (12 atoms, 128 k-points) on 4 vCPUs (Intel Xeon), summing to 20 min.", "r²SCAN single point, 2 runs (12 atoms, 160 k-points): 23 to 88 s each on 16 vCPUs (Intel Xeon).", "Together these used 1.9 vCPU-hours."]}}